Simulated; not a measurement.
{"formula": "MgFeP", "space_group": "P4/nmm", "property": "optical response and colour of a metal", "method": {"name": "r²SCAN", "program": "dft", "known_error": "In our tests on 21 metals, its reflectance near 633 nm missed the measured one by 4 percentage points in the median, but by 19 to 28 in copper, TiN and AuAl₂, and in an earlier test by 38 in VN."}, "notes": ["The spectrum is that of independent particles, without local fields or spin–orbit coupling. The free electrons' damping isn't calculated, but taken as 0.1 eV. The transitions between bands are smeared by 0.1 eV, and their lifetimes, which would smooth peaks and dips, are left out.", "A reflectance is a flat surface's at normal incidence, and the colour is that of its mirror reflection in daylight. They and ε are means over polarisations. The film is free-standing and has that mean ε, and the sunlight is AM1.5G. The sphere is far smaller than the wavelength, and a value for a range is a mean over photon energy.", "These are the figures of the magnetic order that is given, and can change much with that order. The plasma energy and colour can be far off if the moments are false.", "The remaining notes are on the crystal's structure and ground state.", "r²SCAN puts the magnetic metals Cr, Fe and Co too low in energy beside many of their compounds, so one that has been made can seem unstable, most of all where that element is among its competing phases.", "In square sheets of Fe in tetrahedra, r²SCAN gives moments that are too large, and often a gap. Real crystals with such sheets are mostly metals, with smaller moments or, as in FeSe and LiFeAs, no magnetic order.", "r²SCAN can give a metal moments that are too large, or that the real one lacks, and can choose the wrong order."], "caution": "Some of these results are doubtful; see the notes after them.", "values": {"unscreened_plasma_energy_of_free_electrons_eV": null, "polarisation_of_plasmon_and_onset": "none, as they are those of the mean ε", "lowest_plasmon_eV": null, "interband_onset_eV": null, "reflectance_percent": {"450 nm": 45, "550 nm": 44, "633 nm": 45, "650 nm": 45}, "permittivity_at_633_nm": {"ε1": 15, "ε2": 15}, "interband_ε2": {"0.5 eV": 9.5, "0.75 eV": 7.9, "1 eV": 6.0, "1.25 eV": 7.1, "1.5 eV": 9.1, "2 eV": 16, "3 eV": 12, "5 eV": 13}, "colour_CIELAB": {"L*": 72, "a*": 2, "b*": 0, "C*": 2}, "sunlight_absorbed_by_an_opaque_piece_percent": 58, "daylight_through_a_10_nm_film_percent": 28, "width_of_hyperbolic_range_eV": 0.0, "absorption_of_a_small_sphere_in_water_um2_per_um3": {"400 to 700 nm": 11, "700 to 1350 nm": 2.5}, "mean_interband_ε2_from_800_to_2500_nm": 7.6}, "structure": {"origin_choice": 2, "cell": {"a": 3.731, "c": 6.369}, "sites": [["Mg", "2c", 0.25, 0.25, 0.34], ["Fe", "2a", 0.75, 0.25, 0], ["P", "2c", 0.25, 0.25, 0.7498]], "relaxed_in": "r²SCAN", "starting_structure": "a calculated one from the Open Quantum Materials Database"}, "ground_state": {"method": "r²SCAN", "program": "dft", "energy_above_hull_meV_per_atom": 47, "magnetic_order": "antiferromagnetic"}, "notes_on_the_results": {"notes": ["In this method it is a semimetal, whose few free carriers depend on how the Fermi level is smeared. Their plasma energy comes out about 0.5 eV (0.6 across c and 0.0 along c), which is too rough to count as a value, and the plasmon gets none either.", "Up to 8 eV, the mean ε₂ of the transitions between bands has local peaks of 16 at 2.1 eV, 16 at 2.7 eV and 14 at 4.8 eV. It is already over 1 at 0.3 eV, the lowest energy that is looked at, so no onset is given.", "At 633 nm, depending on the polarisation, it reflects 42% across c and 50% along c, a contrast of 8 points.", "Between 0.5 and 5 eV, a small sphere of it in water absorbs with its most prominent peak at 3.48 eV, where its cross-section for each volume is 24 μm² per μm³ and ε is 2.7 + 7.7i for the polarisation that absorbs most. By 5 eV that cross-section has risen further, to 39. The sphere's plasmon needs ε₁ near −3.5 and a small ε₂.", "From 5.22 eV to 5.57 eV, ε₁ is negative for one polarisation and positive for another, and that is the widest of several such stretches. But to count as hyperbolic it has to be larger in size than ε₂ in both, and no such range is 0.05 eV wide. Within that stretch it comes nearest at 5.45 eV, where ε is −2.4 + 10i across c and 3.3 + 14i along c."]}, "run_times": {"this_property": ["r²SCAN single point with independent-particle optics (12 atoms, 196 k-points, 98-point k-mesh for the optics, 137 bands, k·p interpolation between the k-points, spin-polarised): 79 s on 4 vCPUs (AMD EPYC)."]}}